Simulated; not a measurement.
{"formula": "C18H14BrNO2S", "space_group": "P-1", "property": "electric field gradients and quadrupole couplings", "method": {"name": "r²SCAN+rVV10", "program": "dft", "known_error": "In our tests on 74 crystals, 83 quadrupole couplings of various elements lay typically 10% from the measured ones, and within 25% four times in five, though small ones can be far off."}, "notes": ["The gradients are for atoms at rest. Vzz is the tensor's principal value of largest size. A coupling is the size of eQVzz/h, for the isotope's tabulated quadrupole moment Q (Stone, IAEA, INDC(NDS)-0833, 2021). A site's number counts its element's sites in the structure's order.", "Our tests had no ²H, and no ¹⁴N in a molecule. Where water or a CH₃, NH₃ or NH₄ group turns, a measured coupling is an average, and can be far smaller.", "The remaining notes are on the crystal's structure and ground state.", "In a crystal of molecules, the gap in r²SCAN+rVV10 was typically 35 to 45% narrower than by G₀W₀ in our tests."], "caution": "Some of these results are doubtful; see the notes after them.", "values": {"sites": {"C1": {"Vzz_1e21_V_per_m2": 0.84, "asymmetry": 0.53}, "C2": {"Vzz_1e21_V_per_m2": 2.19, "asymmetry": 0.73}, "C3": {"Vzz_1e21_V_per_m2": 2.73, "asymmetry": 0.12}, "C4": {"Vzz_1e21_V_per_m2": -2.17, "asymmetry": 0.69}, "C5": {"Vzz_1e21_V_per_m2": 0.81, "asymmetry": 0.21}, "C6": {"Vzz_1e21_V_per_m2": 3.08, "asymmetry": 0.98}, "C7": {"Vzz_1e21_V_per_m2": 2.23, "asymmetry": 0.72}, "C8": {"Vzz_1e21_V_per_m2": 2.73, "asymmetry": 0.24}, "C9": {"Vzz_1e21_V_per_m2": 5.11, "asymmetry": 0.12}, "C10": {"Vzz_1e21_V_per_m2": 1.97, "asymmetry": 0.91}, "C11": {"Vzz_1e21_V_per_m2": 3.1, "asymmetry": 0.16}, "C12": {"Vzz_1e21_V_per_m2": 2.9, "asymmetry": 0.18}, "C13": {"Vzz_1e21_V_per_m2": -3.59, "asymmetry": 0.62}, "C14": {"Vzz_1e21_V_per_m2": 2.95, "asymmetry": 0.17}, "C15": {"Vzz_1e21_V_per_m2": 2.81, "asymmetry": 0.13}, "C16": {"Vzz_1e21_V_per_m2": 3.16, "asymmetry": 0.03}, "C17": {"Vzz_1e21_V_per_m2": 3.07, "asymmetry": 0.15}, "C18": {"Vzz_1e21_V_per_m2": 2.85, "asymmetry": 0.29}, "H1": {"Vzz_1e21_V_per_m2": 2.87, "asymmetry": 0.07, "isotope": "2H", "quadrupole_coupling_size_MHz": 0.198, "highest_NQR_line_MHz": 0.152}, "H2": {"Vzz_1e21_V_per_m2": 2.83, "asymmetry": 0.04, "isotope": "2H", "quadrupole_coupling_size_MHz": 0.195, "highest_NQR_line_MHz": 0.148}, "H3": {"Vzz_1e21_V_per_m2": 2.83, "asymmetry": 0.04, "isotope": "2H", "quadrupole_coupling_size_MHz": 0.196, "highest_NQR_line_MHz": 0.149}, "H4": {"Vzz_1e21_V_per_m2": 2.77, "asymmetry": 0.06, "isotope": "2H", "quadrupole_coupling_size_MHz": 0.191, "highest_NQR_line_MHz": 0.146}, "H5": {"Vzz_1e21_V_per_m2": 2.82, "asymmetry": 0.06, "isotope": "2H", "quadrupole_coupling_size_MHz": 0.195, "highest_NQR_line_MHz": 0.149}, "H6": {"Vzz_1e21_V_per_m2": 2.8, "asymmetry": 0.03, "isotope": "2H", "quadrupole_coupling_size_MHz": 0.194, "highest_NQR_line_MHz": 0.147}, "H7": {"Vzz_1e21_V_per_m2": 2.7, "asymmetry": 0.07, "isotope": "2H", "quadrupole_coupling_size_MHz": 0.186, "highest_NQR_line_MHz": 0.143}, "H8": {"Vzz_1e21_V_per_m2": 2.88, "asymmetry": 0.07, "isotope": "2H", "quadrupole_coupling_size_MHz": 0.199, "highest_NQR_line_MHz": 0.153}, "H9": {"Vzz_1e21_V_per_m2": 2.66, "asymmetry": 0.07, "isotope": "2H", "quadrupole_coupling_size_MHz": 0.184, "highest_NQR_line_MHz": 0.141}, "H10": {"Vzz_1e21_V_per_m2": 2.91, "asymmetry": 0.07, "isotope": "2H", "quadrupole_coupling_size_MHz": 0.201, "highest_NQR_line_MHz": 0.154}, "H11": {"Vzz_1e21_V_per_m2": 2.82, "asymmetry": 0.08, "isotope": "2H", "quadrupole_coupling_size_MHz": 0.195, "highest_NQR_line_MHz": 0.15}, "H12": {"Vzz_1e21_V_per_m2": 2.86, "asymmetry": 0.05, "isotope": "2H", "quadrupole_coupling_size_MHz": 0.198, "highest_NQR_line_MHz": 0.151}, "H13": {"Vzz_1e21_V_per_m2": 2.77, "asymmetry": 0.06, "isotope": "2H", "quadrupole_coupling_size_MHz": 0.191, "highest_NQR_line_MHz": 0.146}, "H14": {"Vzz_1e21_V_per_m2": 2.92, "asymmetry": 0.05, "isotope": "2H", "quadrupole_coupling_size_MHz": 0.202, "highest_NQR_line_MHz": 0.154}, "O1": {"Vzz_1e21_V_per_m2": 15.2, "asymmetry": 0.35, "isotope": "17O", "quadrupole_coupling_size_MHz": 9.42, "highest_NQR_line_MHz": 2.76}, "O2": {"Vzz_1e21_V_per_m2": -14.5, "asymmetry": 0.02, "isotope": "17O", "quadrupole_coupling_size_MHz": 8.99, "highest_NQR_line_MHz": 2.7}, "N": {"Vzz_1e21_V_per_m2": -7.28, "asymmetry": 0.63, "isotope": "14N", "quadrupole_coupling_size_MHz": 3.6, "highest_NQR_line_MHz": 3.27}, "S": {"Vzz_1e21_V_per_m2": 19.6, "asymmetry": 0.44, "isotope": "33S", "quadrupole_coupling_size_MHz": 32.9, "highest_NQR_line_MHz": 17.0}, "Br": {"Vzz_1e21_V_per_m2": 73.3, "asymmetry": 0.16, "Vzz_axis": "towards a neighbouring C", "isotope": "79Br", "quadrupole_coupling_size_MHz": 547, "highest_NQR_line_MHz": 275}}}, "structure": {"cell": {"a": 9.557, "b": 9.039, "c": 9.617, "alpha": 99.44, "beta": 110.13, "gamma": 92.61}, "sites": [["C", "2i", 0.0308, 0.2376, 0.4242], ["C", "2i", 0.0526, 0.2131, 0.2825], ["C", "2i", 0.1047, 0.8409, 0.3324], ["C", "2i", 0.1102, 0.8248, 0.5909], ["C", "2i", 0.1119, 0.4948, 0.9063], ["C", "2i", 0.1475, 0.3133, 0.5686], ["C", "2i", 0.1841, 0.2669, 0.2503], ["C", "2i", 0.1769, 0.843, 0.2299], ["C", "2i", 0.1947, 0.4883, 0.7982], ["C", "2i", 0.1845, 0.8303, 0.482], ["C", "2i", 0.2145, 0.1836, 0.1298], ["C", "2i", 0.2746, 0.4017, 0.3299], ["C", "2i", 0.3308, 0.8375, 0.2791], ["C", "2i", 0.3328, 0.2332, 0.0907], ["C", "2i", 0.3401, 0.8265, 0.528], ["C", "2i", 0.394, 0.45, 0.2912], ["C", "2i", 0.423, 0.3663, 0.1712], ["C", "2i", 0.4144, 0.8307, 0.4274], ["H", "2i", -0.0149, 0.8487, 0.2953], ["H", "2i", 0.0082, 0.546, 0.8654], ["H", "2i", 0.0856, 0.3826, 0.9242], ["H", "2i", 0.1145, 0.8485, 0.1133], ["H", "2i", 0.144, 0.0802, 0.0663], ["H", "2i", 0.1827, 0.5624, 1.0152], ["H", "2i", 0.2307, 0.6009, 0.7872], ["H", "2i", 0.2505, 0.4715, 0.4201], ["H", "2i", 0.2919, 0.4255, 0.8304], ["H", "2i", 0.3538, 0.1677, -0.0036], ["H", "2i", 0.4044, 0.817, 0.6431], ["H", "2i", 0.4639, 0.5541, 0.3534], ["H", "2i", 0.4657, 0.1742, 0.5373], ["H", "2i", 0.5146, 0.4056, 0.1398], ["O", "2i", 0.0931, 0.4142, 0.6488], ["O", "2i", 0.2767, 0.2852, 0.6079], ["N", "2i", 0.0634, 0.8623, 0.8332], ["S", "2i", 0.1994, 0.909, 0.7761], ["Br", "2i", 0.4298, 0.838, 0.1385]], "relaxed_in": "r²SCAN+rVV10", "starting_structure": "a measured one from the Crystallography Open Database"}, "ground_state": {"method": "r²SCAN+rVV10", "program": "dft", "energy_above_hull_meV_per_atom": 239, "magnetic_order": "none"}, "notes_on_the_results": {"notes": ["By Löwdin's projections, Br's p orbital along the axis of Vzz holds 1.21 electrons, and the two across it 1.94 each on average. These counts move charge from anions to cations, so they compare only between sites with like neighbours, and to about 0.03 electron. In our tests such counts followed large changes of a gradient, but not always those of about 10%.", "Where the asymmetry is near 1, Vzz's sign and axis say little.", "The remaining notes are on the crystal's structure and ground state.", "Its volume ends 7% smaller than in the measured structure from which it began. The calculation leaves out thermal and zero-point expansion."]}, "run_times": {"this_property": ["r²SCAN+rVV10 single point with electric field gradients (74 atoms, 60 k-points): 39 s on 16 vCPUs (AMD EPYC).", "r²SCAN+rVV10 single point (74 atoms, 60 k-points): 86 s on 16 vCPUs (Intel Xeon).", "Together these used 33 vCPU-minutes."]}}